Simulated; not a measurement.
{"formula": "Sc2PdGa2", "space_group": "P4/mbm", "property": "Bader charges", "method": {"name": "r²SCAN, with Bader's analysis of the density", "program": "our DFT code", "known_error": "In our tests on over 100 crystals, our DFT code's and VASP's mean charges of an element differed by 0.01 e in the median, and by about 0.3 e at most, in perchlorates, where our DFT code's match a calculation with all the electrons."}, "notes": ["A Bader charge is not an oxidation state: in a salt it's usually smaller, and in an alloy it also counts how the atoms share the space.", "Our own script averages the atoms' charges, and gives any maximum of the density on a bond between two like atoms of a non-metal or metalloid to those atoms.", "Electrons between the atoms, as in an electride, count as an atom's unless the density has a maximum there."], "structure": {"cell": {"a": 6.675, "c": 4.049}, "sites": [["Sc", "4g", 0.1692, 0.6692, 0], ["Pd", "2b", 0, 0, 0.5], ["Ga", "4h", 0.3661, 0.8661, 0.5]], "relaxed_in": "r²SCAN", "starting_structure": "a calculated one from the Open Quantum Materials Database"}, "values": {"mean_charges_e": {"Sc": 1.52, "Pd": -1.14, "Ga": -0.95}, "mean_basin_volumes_Å3": {"Sc": 11.8, "Pd": 24.8, "Ga": 20.9}}, "ground_state": {"method": "r²SCAN", "program": "our DFT code", "energy_above_hull_meV_per_atom": 12, "magnetic_order": "none"}, "run_times": {"this_property": ["Our DFT code, r²SCAN single point with Bader charges (10 atoms, 504 k-points): 24 s on 4 vCPUs (AMD EPYC)."]}}